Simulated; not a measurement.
{"formula": "Mg2TeSe", "space_group": "R-3m", "property": "effective masses", "method": {"name": "r²SCAN without spin–orbit coupling or phonons, as the bare bands' conductivity masses, averaged over each edge's carriers at 300 K", "program": "The DFT code and BoltzTraP2 26.3.1", "known_error": "In our tests against HSE06 with spin–orbit coupling, r²SCAN's mean masses were 8% off for the electrons of 12 semiconductors and 13% off for the holes of nine, which were mostly too light."}, "notes": ["A carrier's mass is the harmonic mean over directions.", "The distance to the next band is the least at one k-point, among the states within 0.1 eV of the edge.", "Spin–orbit coupling on its heavy atoms can change the masses markedly.", "Spin–orbit coupling splits a degenerate valence top, and can make the holes' density-of-states mass lighter.", "Coordinates of k are in the reciprocal axes of the conventional cell.", "The remaining notes are on the crystal's structure and ground state.", "With spin–orbit coupling a gap in r²SCAN is usually too narrow, so it needn't be nearer the real one than the gap without."], "caution": "The crystal's structure or ground state is in some doubt; see the notes after the results.", "structure": {"cell": {"a": 4.042, "c": 19.822}, "sites": [["Mg", "6c", 0, 0, 0.2445], ["Te", "3a", 0, 0, 0], ["Se", "3b", 0, 0, 0.5]], "relaxed_in": "r²SCAN", "starting_structure": "a calculated one from the Alexandria database"}, "values": {"electron_mass_mₑ": 0.27, "electron_masses_by_direction_mₑ": {"in the ab plane": 0.27, "along c": 0.28}, "electron_density_of_states_mass_mₑ": 0.58, "effective_density_of_conduction_states_at_300_K_per_cm3": 1.1e+19, "conduction_bottom_at": "zone-boundary point k = (0, 0.5, 1)", "distance_to_the_next_conduction_band_eV": 2.26, "hole_mass_mₑ": 0.64, "hole_masses_by_direction_mₑ": {"in the ab plane": 0.44, "along c": 6.3}, "hole_density_of_states_mass_mₑ": 1.8, "effective_density_of_valence_states_at_300_K_per_cm3": 6.2e+19, "valence_top_at": "Γ", "distance_to_the_next_valence_band_eV": 0.0}, "ground_state": {"method": "r²SCAN", "program": "dft", "energy_above_hull_meV_per_atom": 76, "magnetic_order": "none"}, "notes_on_the_results": {"notes": ["Two bands meet at the valence top, to within 5 meV.", "The remaining notes are on the crystal's structure and ground state.", "Another structure of this formula, one from Alexandria in space group I-42d, lies 62 meV per atom below the crystal.", "Without spin–orbit coupling, a narrow gap in r²SCAN of a compound of Sb, Te, Hg or Tl can be too wide as well as too narrow."]}, "run_times": {"this_property": ["r²SCAN single point with band energies, 6 runs (4 atoms, 108 k-points): from 4 s (bands at 58 k-points) to 13 s (bands at 252 k-points) on 4 vCPUs (AMD EPYC), summing to 50 s.", "BoltzTraP2, band interpolation and Boltzmann transport (4 atoms, 3 bands, 701 irreducible k-points): 30 s on 4 vCPUs (AMD EPYC).", "Together these used 5.3 vCPU-minutes."]}}